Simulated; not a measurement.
{"material": "amorphous Si₅₂Ge₃₃Sr₁₅ oxide", "family": "silicate glasses and oxynitrides", "design": {"base": "Si", "second": "Ge", "second_percent": 33, "third": "Sr", "third_percent": 15, "fourth": null, "fourth_percent": 0, "nitrogen": 0}, "nominal_atomic_percent": {"Ge": 11.58, "O": 64.91, "Si": 18.25, "Sr": 5.26}, "method": "One cell of this glass, which learned potentials quenched from the melt and DFT then relaxed. One cell's values scatter about the glass's. Springs kept the hot anions from pairing. So fast a quench leaves more disorder than a real glass has, and the composition may really crystallise or unmix. VASP then calculated the cells in r²SCAN+rVV10 at one k-point, without spin. A cell counts as relaxed if no force is over 0.15 eV/Å. A learned potential proposes how the ions follow a strain or a field, and directions in which it slides are pinned. That can leave one cell's modulus a fifth too high. The moduli are Voigt's averages, an upper bound. Neighbours are counted within 1.32 times the cation's usual distance to its three nearest anions, and their means are over the cations. The mean bond length averages each kind of bond's median. The formation energy is from the elements' crystals and molecules, whose runs had their own cutoff and k-meshes, with no correction. The electrons' responses are plain r²SCAN's. The spectrum is of independent electrons on a finer mesh, with the empty bands raised by HSE06's shift. Tauc's line is fitted where α is 30,000 to 200,000 per cm, and no gap is given where it ends well below the cells' lowest transitions. The index is at 633 nm, from ε∞ in a finite field, with that spectrum's dispersion.", "check_against_measurements": {"summary": "Against measurements on dense films and bulk glasses of oxides and oxynitrides, this method's mean error, and its root-mean-square error in a change, were: density 1% low and 5% (45 cases); Young's modulus 18% low and 21% (29 cases); index 1% high and 3% (34 cases); dielectric constant κ 3% low and 37% (76 cases); Tauc gap 13% low and 23% (31 cases, and 1 with no value). Over amorphous materials of all sorts, they were 1% high and 2% for 50 bond lengths, and 1% high and 13% for 53 coordination numbers. No formation energy or thermal conductivity was compared.", "properties": {"density": {"bar": "met", "least_change_taken_as_resolved": "12%"}, "Young's modulus": {"bar": "missed, with an error in a change of 21% (23% among films), against a bar of 11% and 64% for predicting no change", "least_change_taken_as_resolved": "26%"}, "refractive index": {"bar": "missed, with an error in a change of 4.1% among films, against a bar of 3.5% and 19% for predicting no change", "least_change_taken_as_resolved": "7%"}, "dielectric constant κ": {"bar": "missed, with an error in a change of 37% (45% among films), against a bar of 15% and 90% for predicting no change", "least_change_taken_as_resolved": "57%"}, "Tauc gap": {"bar": "missed, with an error in a change of 23%, against a bar of 9% and 39% for predicting no change", "least_change_taken_as_resolved": "26%"}, "mean bond length": {"bar": "missed, with an error in a change of 2.7% among films, against a bar of 2% and 22% for predicting no change", "least_change_taken_as_resolved": "4%"}, "mean coordination number": {"bar": "missed, with an error in a change of 13% (15% among films), against a bar of 10% and 69% for predicting no change", "least_change_taken_as_resolved": "17%"}}}, "atoms_in_the_cell": {"Ge": 12, "O": 65, "Si": 18, "Sr": 5}, "density_g_per_cm3": 3.026, "youngs_modulus_gpa": 49.243, "mean_coordination": 4.314, "mean_bond_length_angstrom": 1.863, "formation_energy_ev_per_atom": -2.598, "static_dielectric_constant": 5.462, "refractive_index": 1.554, "tauc_gap_ev": 5.455, "bulk_modulus_gpa": 32.981, "shear_modulus_gpa": 19.679, "electronic_dielectric_constant": 2.378, "hse06_gap_between_levels_at_gamma_ev": 4.617, "failures": [], "structure_from_the_learned_potential": {"cubic_cell_side_angstrom": 11.651, "positions_angstrom": {"Ge": [[4.865, 1.919, 0.194], [7.76, 0.659, 4.131], [1.327, 4.911, 7.011], [10.882, 9.472, 9.471], [6.371, 10.94, 11.563], [5.294, 2.184, 3.248], [1.096, 6.841, 9.716], [5.435, 10.706, 2.825], [4.218, 7.023, 9.121], [1.378, 6.8, 1.356], [10.494, 4.875, 1.729], [5.707, 4.421, 10.172]], "O": [[6.615, 4.69, 5.997], [6.936, 5.405, 3.462], [0.72, 8.449, 1.591], [4.916, 1.453, 4.839], [1.23, 1.684, 1.118], [0.7, 10.159, 8.823], [8.256, 9.073, 6.32], [8.206, 7.543, 4.142], [0.309, 5.701, 2.233], [7.988, 10.508, 11.142], [2.796, 5.501, 6.323], [5.393, 8.097, 9.822], [4.968, 2.998, 1.587], [9.828, 3.436, 9.248], [5.724, 9.997, 1.246], [8.171, 3.027, 7.242], [10.19, 4.495, 0.066], [10.209, 7.398, 5.861], [2.586, 7.643, 9.292], [9.107, 5.965, 2.138], [4.586, 9.57, 3.822], [6.581, 4.574, 8.658], [7.015, 10.833, 3.582], [9.274, 10.324, 1.7], [4.364, 5.576, 10.116], [6.41, 1.042, 0.21], [9.357, 5.241, 4.682], [1.53, 3.219, 7.25], [9.88, 9.494, 4.24], [3.574, 0.822, 0.002], [3.012, 6.638, 1.753], [6.944, 9.787, 8.371], [0.16, 5.316, 5.775], [3.079, 10.524, 5.841], [4.648, 6.869, 7.43], [10.215, 3.357, 2.509], [2.0, 9.587, 3.611], [9.592, 9.858, 8.399], [3.126, 8.002, 5.431], [0.378, 1.142, 8.282], [4.283, 9.588, 8.058], [4.721, 0.623, 2.479], [4.877, 2.896, 10.39], [11.578, 10.821, 2.744], [6.807, 4.758, 11.455], [0.851, 1.273, 5.525], [1.083, 6.242, 11.335], [9.633, 0.901, 0.206], [9.465, 0.41, 3.732], [2.74, 0.047, 8.213], [4.874, 6.25, 4.855], [10.585, 10.149, 11.055], [11.238, 7.745, 9.577], [9.707, 5.13, 7.3], [8.322, 7.517, 8.604], [0.89, 5.489, 8.617], [5.331, 10.704, 10.204], [5.651, 2.562, 7.154], [7.314, 0.918, 5.788], [2.002, 10.748, 1.176], [1.34, 0.399, 10.526], [7.121, 2.019, 3.171], [4.979, 3.858, 3.895], [5.097, 0.081, 7.037], [10.657, 2.7, 6.733]], "Si": [[3.835, 6.69, 6.032], [5.752, 1.261, 6.195], [10.269, 5.78, 5.919], [2.023, 0.53, 0.38], [6.745, 3.727, 7.286], [9.644, 3.503, 7.684], [1.314, 11.646, 8.95], [9.998, 10.605, 3.101], [1.182, 9.851, 2.249], [0.485, 2.001, 6.852], [3.199, 9.424, 4.663], [8.281, 8.945, 7.968], [3.749, 10.889, 7.257], [9.128, 8.407, 5.168], [8.451, 6.044, 3.599], [5.544, 9.551, 9.086], [5.851, 4.989, 4.632], [9.402, 10.969, 0.182]], "Sr": [[8.271, 2.801, 0.985], [0.154, 1.784, 3.343], [9.03, 5.737, 9.891], [11.326, 2.439, 10.804], [5.026, 5.607, 1.575]]}}, "structure_relaxed_by_dft": {"cubic_cell_side_angstrom": 11.614, "positions_angstrom": {"Ge": [[4.847, 1.902, 0.181], [7.738, 0.685, 4.121], [1.347, 4.876, 6.983], [10.84, 9.426, 9.432], [6.355, 10.898, 11.528], [5.26, 2.187, 3.232], [1.095, 6.801, 9.695], [5.407, 10.678, 2.827], [4.203, 7.002, 9.093], [1.381, 6.777, 1.372], [10.478, 4.85, 1.728], [5.692, 4.401, 10.132]], "O": [[6.605, 4.694, 5.967], [6.925, 5.376, 3.431], [0.69, 8.418, 1.584], [4.892, 1.443, 4.821], [1.239, 1.682, 1.122], [0.698, 10.103, 8.779], [8.21, 9.063, 6.291], [8.175, 7.523, 4.123], [0.332, 5.662, 2.259], [7.966, 10.456, 11.085], [2.815, 5.457, 6.285], [5.379, 8.072, 9.804], [4.935, 2.994, 1.569], [9.797, 3.42, 9.229], [5.716, 9.958, 1.254], [8.152, 3.021, 7.208], [10.18, 4.478, 0.061], [10.175, 7.391, 5.849], [2.57, 7.631, 9.261], [9.101, 5.962, 2.12], [4.56, 9.547, 3.834], [6.578, 4.579, 8.627], [6.989, 10.818, 3.581], [9.228, 10.296, 1.694], [4.333, 5.547, 10.082], [6.402, 1.037, 0.222], [9.337, 5.228, 4.666], [1.554, 3.182, 7.223], [9.855, 9.475, 4.227], [3.558, 0.805, 11.585], [3.02, 6.658, 1.768], [6.911, 9.774, 8.347], [0.175, 5.307, 5.757], [3.045, 10.508, 5.833], [4.648, 6.839, 7.407], [10.167, 3.333, 2.505], [1.971, 9.543, 3.612], [9.561, 9.848, 8.361], [3.097, 7.98, 5.439], [0.358, 1.128, 8.266], [4.254, 9.547, 8.034], [4.68, 0.627, 2.462], [4.865, 2.868, 10.329], [11.54, 10.801, 2.721], [6.784, 4.733, 11.427], [0.851, 1.224, 5.513], [1.094, 6.201, 11.315], [9.61, 0.895, 0.197], [9.443, 0.426, 3.72], [2.732, 0.058, 8.211], [4.872, 6.259, 4.826], [10.557, 10.093, 11.024], [11.189, 7.695, 9.552], [9.687, 5.124, 7.288], [8.301, 7.508, 8.576], [0.904, 5.447, 8.593], [5.293, 10.677, 10.181], [5.621, 2.576, 7.13], [7.292, 0.935, 5.782], [2.01, 10.698, 1.176], [1.308, 0.37, 10.506], [7.094, 2.037, 3.152], [4.944, 3.858, 3.882], [5.082, 0.08, 7.03], [10.644, 2.711, 6.706]], "Si": [[3.833, 6.672, 6.008], [5.725, 1.262, 6.183], [10.245, 5.772, 5.905], [2.016, 0.512, 0.382], [6.73, 3.728, 7.254], [9.62, 3.495, 7.665], [1.3, 11.594, 8.929], [9.965, 10.585, 3.088], [1.17, 9.814, 2.242], [0.489, 1.974, 6.833], [3.168, 9.398, 4.665], [8.244, 8.937, 7.936], [3.729, 10.861, 7.244], [9.091, 8.393, 5.148], [8.431, 6.026, 3.576], [5.515, 9.526, 9.063], [5.834, 4.987, 4.604], [9.373, 10.926, 0.173]], "Sr": [[8.246, 2.804, 0.963], [0.161, 1.781, 3.335], [9.027, 5.74, 9.87], [11.309, 2.43, 10.771], [5.014, 5.59, 1.556]]}}, "run_times": ["melt and quench on the learned potential PET-MAD-S 1.6 (with VASP's single points, to correct its pressure), 6 runs (97 to 100 atoms): 6,847 to 11,941 s each on 4 vCPUs (AMD EPYC).", "r²SCAN+rVV10 relaxation in VASP, 6 runs (97 to 100 atoms): 869 to 5,633 s each on 16 vCPUs (AMD EPYC, Intel Xeon).", "r²SCAN response to a field in VASP, 4 runs (97 to 100 atoms): 1,258 to 2,878 s each on 16 vCPUs (AMD EPYC, Intel Xeon).", "r²SCAN response to a field in VASP (again, by damped steps, as the Born charges had missed their sum rule), 3 runs (99 to 100 atoms): 3,590 to 4,138 s each on 16 vCPUs (AMD EPYC).", "r²SCAN+rVV10 force constants in VASP, 4 runs (97 to 100 atoms): 1,132 to 1,821 s each on 16 vCPUs (AMD EPYC).", "r²SCAN+rVV10 elastic constants in VASP, 6 runs (97 to 100 atoms): 1,649 to 2,360 s each on 16 vCPUs (AMD EPYC, Intel Xeon).", "HSE06 levels in VASP, 4 runs (97 to 100 atoms): 199 to 600 s each on 16 vCPUs (AMD EPYC, Intel Xeon).", "r²SCAN optical spectrum in VASP, 4 runs (97 to 100 atoms): 732 to 2,353 s each on 16 vCPUs (AMD EPYC)."]}